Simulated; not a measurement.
{"formula": "CdZn4Se5", "space_group": "R3m", "property": "Seebeck coefficient against doping and temperature", "of": {"carriers": "electrons"}, "method": {"name": "Boltzmann equation at a constant relaxation time, on HSE06's bands with spin–orbit coupling, as our own script fitted them to its levels and r²SCAN's", "program": "The DFT code and BoltzTraP2 26.3.1", "known_error": "In our only tests with gaps over 1 eV in r²SCAN, on three oxides and TiCoSb, whose gaps reach 2.2 eV, it fell short of all 14 measured coefficients, typically by a third. Our checks add no k-points between the lines that a note describes, so a value can occasionally be off by several times what they show, above all where many bands cross near an edge, as in a supercell."}, "notes": ["Each mass is that of one parabolic band with as many electrons and the same conductivity or Seebeck coefficient.", "The values without an axis are for grains of all orientations side by side.", "While one sign of carrier conducts, the coefficient depends on how the relaxation time changes with energy, and not on its length. The second set of values has scattering in proportion to the density of states, which in doped crystals missed measurements by more, nearly always falling short, and sometimes had the wrong sign.", "The highest power factor is sought among the dopings of 10¹⁷ to 10²¹ per cm³ that give the coefficient the carriers' own sign, and leave the Fermi level within 0.5 eV of the gap.", "Doping only moves the Fermi level in the static crystal's bands, which is crude at 10²¹ per cm³. Phonon drag and polarons are left out, and whether the crystal can be so doped or so heated isn't calculated.", "The remaining notes are on the crystal's structure and ground state.", "The gap in r²SCAN is typically 20 to 30% too narrow, by our tests."], "caution": "Some of these results are doubtful; see the notes after them.", "values": {"net_doping_per_cm3": [1e+18, 1e+19, 1e+20, 1e+21], "seebeck_coefficient_microvolt_per_K": {"300 K": [-236, -83, -22, null], "600 K": [-325, -147, -42, null], "900 K": [-380, -194, -62, null]}, "seebeck_coefficient_with_scattering_by_density_of_states_microvolt_per_K": {"300 K": [-191, -51, -5, null], "600 K": [-273, -100, -11, null], "900 K": [-323, -139, -19, null]}, "seebeck_coefficient_by_axis_microvolt_per_K": {"a": {"300 K": [-236, -83, -22, null], "600 K": [-325, -147, -44, null], "900 K": [-381, -194, -66, null]}, "c": {"300 K": [-236, -83, -21, null], "600 K": [-326, -147, -39, null], "900 K": [-380, -193, -55, null]}}, "conductivity_over_relaxation_time_1e18_per_ohm_m_s": {"300 K": [0.2, 1.9, 14, null], "600 K": [0.19, 1.8, 13, null], "900 K": [0.18, 1.7, 13, null]}, "conductivity_over_relaxation_time_by_axis_1e18_per_ohm_m_s": {"a": {"300 K": [0.2, 1.9, 13, null], "600 K": [0.19, 1.8, 13, null], "900 K": [0.18, 1.7, 13, null]}, "c": {"300 K": [0.21, 1.9, 14, null], "600 K": [0.2, 1.9, 14, null], "900 K": [0.18, 1.8, 13, null]}}, "undoped_seebeck_coefficient_microvolt_per_K": {"900 K": -782}, "undoped_seebeck_coefficient_with_scattering_by_density_of_states_microvolt_per_K": {"900 K": -1002}, "undoped_seebeck_coefficient_by_axis_microvolt_per_K": {"a": {"900 K": -662}, "c": {"900 K": -1060}}, "undoped_conductivity_over_relaxation_time_1e18_per_ohm_m_s": {"900 K": 5.7e-05}, "undoped_conductivity_over_relaxation_time_by_axis_1e18_per_ohm_m_s": {"a": {"900 K": 6e-05}, "c": {"900 K": 5.1e-05}}, "undoped_carriers_of_each_sign_per_cm3": {"900 K": 270000000000000.0}, "fermi_level_above_the_conduction_band_bottom_eV": {"300 K": [0.0, 0.12, 0.48, null], "600 K": [-0.06, 0.1, 0.47, null], "900 K": [-0.15, 0.06, 0.45, null]}, "conductivity_mass_in_electron_masses": {"300 K": [0.14, 0.15, 0.21, null], "600 K": [0.15, 0.16, 0.21, null], "900 K": [0.16, 0.16, 0.22, null]}, "seebeck_mass_in_electron_masses": {"300 K": [0.13, 0.13, 0.16, null], "600 K": [0.13, 0.14, 0.15, null], "900 K": [0.14, 0.14, 0.15, null]}, "highest_power_factor_over_relaxation_time_1e10_W_per_m_K2_s": {"300 K": 1.4, "600 K": 3.9, "900 K": 7.0}, "doping_at_that_power_factor_per_cm3": {"300 K": 4e+18, "600 K": 1e+19, "900 K": 2e+19}, "seebeck_coefficient_at_that_power_factor_microvolt_per_K": {"300 K": -132, "600 K": -137, "900 K": -138}, "gap_of_these_bands_eV": 1.78}, "structure": {"cell": {"a": 4.061, "c": 50.14}, "sites": [["Cd", "3a", 0, 0, 0], ["Zn", "3a", 0, 0, 0.1979], ["Zn", "3a", 0, 0, 0.4018], ["Zn", "3a", 0, 0, 0.5958], ["Zn", "3a", 0, 0, 0.7998], ["Se", "3a", 0, 0, 0.0526], ["Se", "3a", 0, 0, 0.2468], ["Se", "3a", 0, 0, 0.4507], ["Se", "3a", 0, 0, 0.6445], ["Se", "3a", 0, 0, 0.8487]], "relaxed_in": "r²SCAN", "starting_structure": "a calculated one from the Alexandria database"}, "ground_state": {"method": "r²SCAN", "program": "dft", "energy_above_hull_meV_per_atom": 17, "magnetic_order": "none"}, "notes_on_the_results": {"notes": ["The bands are r²SCAN's, corrected by a fit to HSE06's own levels at 34 k-points. Near the edges the fit misses a point that is left out of it by about 1 meV, on average.", "The bands have a gap of 1.78 eV, against a gap of 1.28 eV in r²SCAN with spin–orbit coupling.", "The sums count the calculated bands' states within 1.2 eV of the band edges, with BoltzTraP2's limit on the Fermi function's argument (fd._FD_XMAX) set to 60. For the second set, our script finds the mean squared velocity at each energy in bins of 0.005 meV, on up to eight randomly shifted k-meshes.", "BoltzTraP2 interpolated the bands from 350 k-points that symmetry leaves distinct, and misses further points near the edges by about 1 meV. The crystal's lattice planes lie up to 16.7 Å apart, so each k-point near a band edge was put on a line of 16 across the zone, at right angles to those planes. As a check, the sums were repeated with lines of half as many, and with a Fourier series that is smoother from one line to the next, each time with other random shifts. That changes the given tables of Seebeck coefficients and conductivities by 1% or less, with a coefficient's size taken as at least 86 μV/K and at most 500.", "The undoped values hang on the gap, and the coefficient above all on the assumption that electrons and holes have the same relaxation time. At 900 K they hold only for a perfect crystal, since a real one's defects can outnumber so few carriers. At 300 and 600 K so few carriers cross the gap that they aren't given.", "A null Seebeck coefficient at one doping is where the Fermi level would lie over 0.5 eV beyond the gap, which wasn't calculated.", "The remaining notes are on the crystal's structure and ground state.", "Another structure of this formula, one from the Materials Project in space group I-4m2, lies 8 meV per atom below the crystal."]}, "run_times": {"this_property": ["r²SCAN+SOC single point with band energies, 3 runs (10 atoms, 49 k-points): from 18 s (bands at 24 k-points) to 19 s (bands at 36 k-points) on 16 vCPUs, summing to 55 s.", "r²SCAN+SOC single point with band energies, 2 runs (10 atoms, 49 k-points): 21 s (bands at 4 k-points) and 23 s (bands at 3 k-points) on 4 vCPUs (AMD EPYC).", "Gaussian-process model of a hybrid's correction to the bands, 3 runs: 1 to 2 s each on 4 vCPUs (AMD EPYC), summing to 4 s.", "HSE06+SOC single point with band energies, 2 runs (10 atoms, 16 k-points, light settings): 4.5 min (bands at 12 k-points) and 7.4 min (bands at 18 k-points) on 16 vCPUs (AMD EPYC).", "r²SCAN+SOC single point with band energies, 3 runs (10 atoms, 49 k-points): from 92 s to 1.7 min (both of those: bands at 99 k-points) on 16 vCPUs (Intel Xeon), summing to 4.9 min.", "BoltzTraP2, band interpolation and Boltzmann transport, 3 runs (10 atoms, 22 bands): from 21 s (186 irreducible k-points) to 23 s (350 irreducible k-points) on 4 vCPUs (AMD EPYC), summing to 66 s.", "Together these used 4.9 vCPU-hours."]}}